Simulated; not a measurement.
{"formula": "RbKSn2Sb2", "space_group": "P3m1", "property": "relaxed structure and formation energy", "method": {"name": "r²SCAN+rVV10", "program": "dft"}, "notes": ["A learned potential took the relaxation's first steps, and DFT finished it. No distortion of lower symmetry was looked for, except any that an order of spins or orbitals brings, so the crystal may be unstable against one.", "The values with spin–orbit coupling rest on a further run, with no atom moved. All the others leave it out.", "The hull is built from a list of measured and predicted phases of these elements, in the same method. Most of those were relaxed by a learned potential and then loosely by DFT, which in a few left the potential's cell as it was.", "A label such as Sn1 counts that element's sites, in the structure's order.", "Our list of phases has no other structure of this formula, so none was compared.", "Without spin–orbit coupling, a narrow gap in r²SCAN+rVV10 of a compound of Sb, Te, Hg or Tl can be too wide as well as too narrow.", "With spin–orbit coupling a gap in r²SCAN+rVV10 is usually too narrow, so it needn't be nearer the real one than the gap without."], "caution": "Some of these results are doubtful; see the notes after them.", "structure": {"cell": {"a": 4.4, "c": 13.259}, "sites": [["Rb", "1a", 0, 0, 0], ["K", "1b", "1/3", "2/3", 0.5003], ["Sn", "1c", "2/3", "1/3", 0.2091], ["Sn", "1c", "2/3", "1/3", 0.6963], ["Sb", "1a", 0, 0, 0.3158], ["Sb", "1b", "1/3", "2/3", 0.803]], "relaxed_in": "r²SCAN+rVV10", "before_relaxation": {"source": "a calculated one from the Open Quantum Materials Database", "space_group": "P3m1", "cell": {"a": 4.467, "c": 13.527}, "sites": [["Rb", "1a", 0, 0, 0], ["K", "1b", "1/3", "2/3", 0.4996], ["Sn", "1c", "2/3", "1/3", 0.2075], ["Sn", "1c", "2/3", "1/3", 0.7001], ["Sb", "1a", 0, 0, 0.3135], ["Sb", "1b", "1/3", "2/3", 0.806]]}}, "values": {"formation_energy_eV_per_atom": -0.43, "energy_above_hull_meV_per_atom": 0, "cohesive_energy_eV_per_atom": 2.81, "band_gap_eV": 0.56, "gap_is_direct": false, "least_direct_gap_eV": 0.58, "density_g_per_cm3": 4.52, "volume_Å3_per_atom": 37.05, "magnetic_order": "none", "formation_energy_with_spin_orbit_eV_per_atom": -0.429, "band_gap_with_spin_orbit_eV": 0.44, "least_direct_gap_with_spin_orbit_eV": 0.48, "dimensions_of_bonding": 3, "is_polar": true, "nearest_neighbours_Å": {"Sn–Sb": 2.91, "K–Sb": 3.53, "Rb–Sb": 3.64}, "neighbours": {"Rb": "3 Sb at 3.64 Å, 3 Sn at 3.76 Å and 6 Rb at 4.40 Å [1 more Sb at 4.19 Å]", "K": "3 Sb at 3.53 Å, 3 Sn at 3.63 Å and 6 K at 4.40 Å [1 more Sb at 4.01 Å]", "Sn1": "3 Sb at 2.91 Å and 3 Rb at 3.76 Å", "Sn2": "3 Sb at 2.91 Å and 3 K at 3.63 Å", "Sb1": "3 Sn at 2.91 Å and 3 K at 3.53 Å", "Sb2": "3 Sn at 2.91 Å and 3 Rb at 3.64 Å"}, "lowest_mixture_of_other_formulas": [{"formula": "KSnSb", "space_group": "P6_3mc", "share_of_atoms": 0.5, "formation_energy_eV_per_atom": -0.43, "structure_is_from": "the Materials Project"}, {"formula": "RbSnSb", "space_group": "P6_3mc", "share_of_atoms": 0.5, "formation_energy_eV_per_atom": -0.429, "structure_is_by_analogy": true}], "energy_above_that_mixture_meV_per_atom": 0}, "notes_on_the_results": {"notes": ["With a gap as narrow as this crystal's, r²SCAN+rVV10 can put the wrong valley lowest, as it does in Ge.", "The formation energy is relative to bcc Rb, bcc K, grey Sn and rhombohedral Sb.", "The relaxed crystal is itself among the listed phases, one from OQMD.", "No moments survive from a start with parallel spins.", "The band gap is indirect, from a point near k = (0.04, 0.02, 0) to Γ. At their nearest, the two edges' k-points lie 0.08 Å⁻¹ apart. The least direct gap lies at Γ. Here k is in the reciprocal axes of the conventional cell."], "on_the_method": {"known_error": "On compounds with a large volume per atom in our tests, it missed measured formation enthalpies by 0.06 eV per atom and volumes by 1.7% on average. Its competing phases and elements may have used any of our builds. Put on one zero, their energies agreed within 0.13 meV per atom in nine of ten, but about one magnetic run in fifty ended in another state."}}, "run_times": {"relaxation_and_ground_state": ["The learned potential PET-MAD, first guess at the structure, which DFT may not use (6 atoms): 10 s on 4 vCPUs (Intel Xeon).", "r²SCAN+rVV10 single point, 2 runs (6 atoms): 10 s (72 k-points) and 15 s (50 k-points, spin-polarised) on 4 vCPUs (Intel Xeon).", "r²SCAN+rVV10 relaxation (6 atoms, 144 k-points, 7 steps): 27 s on 4 vCPUs (Intel Xeon).", "r²SCAN+rVV10 relaxation (6 atoms, 225 k-points, 2 steps): 9 s on 16 vCPUs (Intel Xeon).", "r²SCAN+rVV10 single point with band energies, 4 runs (6 atoms, 144 k-points): from 15 s (bands at 5 k-points) to 27 s (bands at 69 k-points) on 4 vCPUs (Intel Xeon), summing to 76 s.", "r²SCAN+rVV10+SOC single point with band energies, 2 runs (6 atoms, 72 k-points): 8 s (bands at 10 k-points) and 8 s (with a search for the band edges over many further k-points) on 16 vCPUs (Intel Xeon).", "Together these used 16 vCPU-minutes."]}}